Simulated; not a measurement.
{"formula": "Ge", "space_group": "P4_32_12", "property": "relaxed structure and formation energy", "method": {"name": "r²SCAN", "program": "dft", "known_error": "On elements in our tests, it missed measured volumes by 1.5% on average."}, "notes": ["A learned potential took the relaxation's first steps, and DFT finished it. No distortion of lower symmetry was looked for, except any that an order of spins or orbitals brings, so the crystal may be unstable against one.", "The hull is built from a list of measured and predicted phases of these elements, in the same method. Most of those were relaxed by a learned potential and then loosely by DFT, which in a few left the potential's cell as it was.", "A label such as Ge1 counts that element's sites, in the structure's order.", "The measured crystal that matches it was made under high pressure, and may be only metastable at normal pressure.", "The formation energy is relative to diamond Ge.", "A real form can lie above another if it is made at high pressure or temperature. DFT can also misrank two forms, as r²SCAN puts rutile above anatase, and hcp Co above bcc."], "structure": {"cell": {"a": 5.948, "c": 7.089}, "sites": [["Ge", "4a", 0.0847, 0.0847, 0], ["Ge", "8b", 0.1272, 0.6692, 0.9945]], "relaxed_in": "r²SCAN", "before_relaxation": {"source": "a measured one from the Crystallography Open Database", "space_group": "P4_32_12", "cell": {"a": 5.93, "c": 6.98}, "sites": [["Ge", "4a", 0.0912, 0.0912, 0], ["Ge", "8b", 0.1216, 0.673, 0.9986]]}}, "values": {"formation_energy_eV_per_atom": 0.177, "energy_above_hull_meV_per_atom": 177, "cohesive_energy_eV_per_atom": 3.7, "band_gap_eV": 0.72, "gap_is_direct": true, "least_direct_gap_eV": 0.72, "density_g_per_cm3": 5.77, "volume_Å3_per_atom": 20.9, "magnetic_order": "none", "dimensions_of_bonding": 3, "is_polar": false, "nearest_neighbours_Å": {"Ge–Ge": 2.48}, "neighbours": {"Ge1": "4 Ge (2 at 2.48 and 2 at 2.49 Å)", "Ge2": "4 Ge (1 at 2.48, 1 at 2.49 and 2 at 2.51 Å)"}}, "measured": ["Measured at an unlisted temperature: a = 5.930 Å and c = 6.980 Å (Kasper and Richards, Acta Crystallographica, 1964; COD 9011057). That crystal was made under high pressure. The relaxed volume is 2.2% larger. In the measured cell, the relaxed fractional coordinates put every atom within 0.06 Å of its measured place.", "Measured on Ge (Fd-3m): cohesive energy 3.9 eV per atom (approximate value).", "Measured on Ge (diamond, Fd-3m): cohesive energy 3.85 eV per atom (0 K).", "Measured on Ge (diamond structure, Fd-3m): cohesive energy 3.85 eV per atom (single crystal).", "Measured: density 5880 kg/m³ (γ, tP12, metastable, decompressed from high pressure).", "Measured: density 5880 kg/m³, or 5.88 g/cm³ (γ, tP12, metastable, decompressed from high pressure).", "Measured: volume 20.45 Å³/atom (diffraction)."], "notes_on_the_results": {"notes": ["Another structure of this formula, a measured one (COD 9011999) in space group Fd-3m, lies 176 meV per atom below the crystal. That structure has a formation energy of 0.001 eV per atom and 22.8 Å³ per atom, and is listed with 2 atoms in its primitive cell. On its own mesh of k-points, that structure's gap is 0.4 eV in r²SCAN (a full calculation, which looks between those k-points, may find it up to 1 eV narrower, or closed).", "No moments survive from a start with parallel spins.", "The band gap is direct, at a point near k = (0.34, 0.34, 0). Here k is in the reciprocal axes of the conventional cell.", "At its size, the gap in r²SCAN is typically 20 to 40% too narrow, by our tests, and can be under half the real one."]}, "run_times": {"relaxation_and_ground_state": ["r²SCAN single point, 2 runs (12 atoms): 23 s (150 k-points) and 37 s (36 k-points, spin-polarised) on 4 vCPUs (Intel Xeon).", "r²SCAN relaxation (12 atoms, 72 k-points, 5 steps): 43 s on 4 vCPUs (AMD EPYC).", "r²SCAN single point with band energies (12 atoms, 96 k-points, bands at 80 k-points): 18 s on 16 vCPUs (Intel Xeon).", "r²SCAN single point with band energies, 3 runs (12 atoms, 96 k-points): from 26 s (bands at 11 k-points) to 50 s (bands at 46 k-points) on 4 vCPUs (Intel Xeon), summing to 2.0 min.", "Together these used 20 vCPU-minutes."]}}